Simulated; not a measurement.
{"formula": "La8ScMg2", "space_group": "C2/m", "property": "relaxed structure and formation energy", "method": {"name": "r²SCAN", "program": "dft", "known_error": "On alloys and other crystals with few anions or none in our tests, it missed measured formation enthalpies by 0.05 eV per atom and volumes by 1.5% on average. Its competing phases and elements may have used any of our builds. Put on one zero, their energies agreed within 0.13 meV per atom in nine of ten, but about one magnetic run in fifty ended in another state."}, "notes": ["The hull is built from a list of measured and predicted phases of these elements, in the same method. Most of those were relaxed by a learned potential and then loosely by DFT, which in a few left the potential's cell as it was.", "In our tests the cohesive energies of 22 transition metals missed by 0.4 eV per atom on average, and a compound carries its elements' errors in proportion.", "The states at the Fermi level are averaged over about 0.1 eV.", "A label such as La1 counts that element's sites, in the structure's order.", "The formation energy is relative to double hcp La, hcp Sc (ferromagnetic in r²SCAN, unlike the real metal; the moments lower that metal by about 40 meV per Sc atom) and hcp Mg.", "Our list of phases has no other structure of this formula, so none was compared."], "caution": "Some of these results are doubtful; see the notes after them.", "structure": {"cell": {"a": 18.36, "b": 5.141, "c": 8.265, "beta": 107.28}, "sites": [["La", "4i", 0.093, 0, 0.4536], ["La", "4i", 0.1838, 0, 0.9309], ["La", "4i", 0.3677, 0, 0.8118], ["La", "4i", 0.4463, 0, 0.2576], ["Sc", "2a", 0, 0, 0], ["Mg", "4i", 0.2715, 0, 0.3702]], "relaxed_in": "r²SCAN", "before_relaxation": {"source": "a calculated one from the Alexandria database", "space_group": "C2/m", "cell": {"a": 18.115, "b": 5.164, "c": 8.261, "beta": 107.93}, "sites": [["La", "4i", 0.0934, 0, 0.4565], ["La", "4i", 0.1832, 0, 0.9333], ["La", "4i", 0.3656, 0, 0.813], ["La", "4i", 0.4491, 0, 0.2611], ["Sc", "2a", 0, 0, 0], ["Mg", "4i", 0.2725, 0, 0.3689]]}}, "values": {"formation_energy_eV_per_atom": 0.003, "energy_above_hull_meV_per_atom": 62, "cohesive_energy_eV_per_atom": 3.53, "band_gap_eV": 0.0, "states_at_fermi_level_per_eV_per_atom": 1.24, "unenhanced_sommerfeld_coefficient_mJ_per_K2_per_mol_of_atoms": 2.91, "density_g_per_cm3": 5.37, "volume_Å3_per_atom": 33.86, "magnetic_order": "ferromagnetic", "kind_of_order_is_decided_in_this_method": false, "net_moment_μB_per_formula_unit": 0.31, "dimensions_of_bonding": 3, "is_polar": false, "nearest_neighbours_Å": {"La–La": 3.49, "La–Mg": 3.51, "La–Sc": 3.56}, "neighbours": {"La1": "3 Mg (1 at 3.54 and 2 at 3.57 Å), 8 La at 3.59 to 3.80 Å and 1 Sc at 3.63 Å [cuboctahedron]", "La2": "8 La at 3.49 to 3.80 Å, 3 Mg (1 at 3.51 and 2 at 3.83 Å) and 1 Sc at 3.59 Å [cuboctahedron]", "La3": "7 La at 3.54 to 3.79 Å, 3 Mg (1 at 3.55 and 2 at 3.62 Å) and 2 Sc at 3.56 Å [cuboctahedron]", "La4": "9 La at 3.54 to 3.90 Å, 1 Mg at 3.60 Å and 2 Sc at 3.65 Å [cuboctahedron]", "Sc": "12 La at 3.56 to 3.65 Å [cuboctahedron]", "Mg": "10 La at 3.51 to 3.83 Å and 2 Mg at 3.58 Å [cuboctahedron]"}, "lowest_mixture_of_other_formulas": [{"formula": "La4Mg", "space_group": "I4/mmm", "share_of_atoms": 0.909, "formation_energy_eV_per_atom": -0.065, "structure_is_from": "the Materials Project"}, {"formula": "Sc", "share_of_atoms": 0.091}], "energy_above_that_mixture_meV_per_atom": 62}, "notes_on_the_results": {"notes": ["DFT reaches this structure both by itself and after a learned potential has taken the relaxation's first steps. No distortion of lower symmetry was looked for, except any that an order of spins or orbitals brings, so the crystal may be unstable against one.", "The magnetic order is undecided, since a rougher run with opposed spins, which are slight within the atomic spheres, ended near or below parallel spins and wasn't followed up. DFT often gives a metal weak moments that the real one lacks, so this one's may not be real."]}, "run_times": {"relaxation_and_ground_state": ["The learned potential PET-MAD, first guess at the structure, which DFT may not use (11 atoms): 16 s on 4 vCPUs (AMD EPYC).", "r²SCAN single point, 3 runs (11 atoms): from 27 s (96 k-points, light settings) to 91 s (24 k-points, spin-polarised) on 4 vCPUs (Intel Xeon), summing to 3.2 min.", "r²SCAN single point, 12 runs (spin-polarised): from 38 s (11 atoms, 98 k-points, light settings) to 8.6 min (22 atoms, 144 k-points) on 16 vCPUs (Intel Xeon), summing to 26 min.", "r²SCAN relaxation, 3 runs (11 atoms, spin-polarised): from 60 s (48 k-points, 4 steps) to 8.1 min (120 k-points, 9 steps) on 16 vCPUs (Intel Xeon), summing to 11 min.", "r²SCAN single point with band energies (11 atoms, 288 k-points, bands at 196 k-points, spin-polarised): 4.0 min on 16 vCPUs (Intel Xeon).", "Together these used 11 vCPU-hours."]}}